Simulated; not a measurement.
{"formula": "Rb2CuCl4", "space_group": "P4/mmm", "property": "refractive index and optical absorption", "method": {"name": "r²SCAN+rVV10 by independent particles, moved to HSE06's gap, without excitons, local fields, phonons or spin–orbit coupling", "program": "dft", "known_error": "We have no test on magnets, and in our tests on 54 other crystals with direct gaps over 1.2 eV, it missed the refractive index measured below the gap by 3% on average."}, "notes": ["The onsets share the error of HSE06's gap. In our tests on 44 magnetic insulators of 3d metals, HSE06 missed the measured gap, mostly an edge of absorption, by 0.7 eV on average, and was usually too wide.", "The remaining notes are on the crystal's structure and ground state.", "Without a U, the gap in r²SCAN+rVV10 of a compound with moments on an open d shell can be several times too narrow.", "r²SCAN+rVV10 can choose the wrong magnetic order, or give one to a crystal that really has none."], "caution": "Some of these results are doubtful; see the notes after them.", "structure": {"cell": {"a": 7.245, "c": 4.21}, "sites": [["Rb", "2e", 0, 0.5, 0.5], ["Cu", "1a", 0, 0, 0], ["Cl", "4j", 0.222, 0.222, 0]], "relaxed_in": "r²SCAN+rVV10", "starting_structure": "a calculated one from the Alexandria database"}, "values": {"refractive_index_at_long_wavelengths": 1.63, "electronic_permittivity": 2.66, "refractive_index_at_589_nm": 1.68, "refractive_index_at_589_nm_by_polarisation": {"across c": 1.74, "along c": 1.54}, "birefringence_at_long_wavelengths": 0.146, "birefringence_at_589_nm": 0.194, "abbe_number": 12, "onset_of_direct_absorption_at_1_per_μm_eV": 3.0, "onset_above_band_gap_eV": 0.04, "onset_of_direct_absorption_at_10_per_μm_eV": 3.0, "direct_absorption_at_589_nm_per_μm": 0, "efficiency_of_an_ideal_solar_cell_0.5_μm_thick_by_direct_absorption_percent": 1.7}, "ground_state": {"method": "r²SCAN+rVV10", "program": "dft", "energy_above_hull_meV_per_atom": 29, "magnetic_order": "antiferromagnetic"}, "notes_on_the_results": {"notes": ["Every transition is moved up by 1.65 eV, which makes the least direct gap 3.00 eV, as in HSE06. The band gap in HSE06 is 2.97 eV, and without phonons nothing is absorbed between the two.", "The transition across r²SCAN+rVV10's least direct gap is forbidden or nearly so: its Kane energy 2|p|²/m is under 0.01 eV. The first transition at that point whose mean Kane energy is 1 eV or more lies 2.66 eV higher. But absorption is strong just above that gap, so the transition across the least direct gap doesn't describe the edge.", "Some polarisation reaches 1 per μm at 3.00 eV, but from 6.13 to 6.84 eV none does, and only at 7.27 eV do they all. By axis, it is first reached at 3.00 eV across c and 7.27 eV along c. In between, the strongest absorption falls back to 0.00 per μm, at 3.24 eV.", "Up to 10 eV, the mean ε₂, smoothed by 0.1 eV, has peaks of 1.7 at 4.2 eV, 3.9 at 5.7 eV and 1.5 at 7.9 eV.", "Sunlight (AM1.5G) offers 2.0 mA/cm² above the band gap of 2.97 eV, of which a film 500 nm thick on a mirror, with no reflection at its front, absorbs 0.7. With only the radiative loss of a perfect absorber with that gap, a film's efficiency would be 1.7%. That is as uncertain as the absorption near the edge.", "The shift exceeds the gap that it corrects, so the strength of the absorption near the edge is uncertain. Where that absorption is strong, the index is uncertain too, even at long wavelengths. In a magnet one shift for all transitions is crude, and those within an ion's own shell, which colour many such crystals, are missing.", "A weaker band lies below the main absorption, and the onset at 1 per μm may be either's.", "The remaining notes are on the crystal's structure and ground state.", "The crystal lies 29 meV per atom above another structure of this formula, a measured one (COD 1528214) in space group Cmce."]}, "run_times": {"this_property": ["HSE06 single point with band energies (14 atoms, 3×3×3 k-mesh, bands at 6 k-points, spin-polarised): 64 s on 16 vCPUs (Intel Xeon).", "r²SCAN+rVV10 single point with independent-particle optics (14 atoms, 96 k-points, 48-point k-mesh for the optics, 142 bands, k·p interpolation between the k-points, spin-polarised): 39 s on 16 vCPUs (Intel Xeon).", "r²SCAN+rVV10 single point with independent-particle optics (14 atoms, 96 k-points, 1 k-point for the optics, 23 empty bands, spin-polarised): 25 s on 16 vCPUs (Intel Xeon).", "Together these used 34 vCPU-minutes."]}}